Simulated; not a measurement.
{"formula": "In4Se3", "space_group": "Pnnm", "property": "point defect", "of": {"defect": "In vacancy", "site": ["In", "4g", 0.1048, 0.4253, 0]}, "method": {"name": "r²SCAN+rVV10 supercell at one k-point, searched from several starting structures in PBEsol, corrected for its size, and set against HSE06's band edges", "program": "VASP 6.6.1, with our DFT code for the band edges and the permittivity, and pydefect 0.10.1 for the correction", "known_error": "This sort of defect wasn't checked systematically, but donors' levels deeper than 0.1 eV were 0.4 eV from measured ones on average, and anion vacancies' 0.6 eV; formation energies were 0.5 eV off for Schottky and Frenkel pairs, nearly all in halides, and a like calculation of neutral oxygen vacancies was 0.8 eV off."}, "caution": "Some of these results are doubtful; see the notes after them.", "values": {"host_band_gap_eV": 0.6, "stable_charges": [0, -1], "transition_levels": [{"charges": "0/-1", "above_valence_band_eV": 0.01, "below_conduction_band_eV": 0.59, "kind": "shallow acceptor"}], "formation_energy_with_fermi_level_at_valence_band_top_eV": {"0": 0.78, "-1": 0.79}, "formation_energy_with_fermi_level_in_mid_gap_eV": 0.49, "growth_for_these_energies": {"favours_the_defect": "most", "chemical_potentials_from_elements_at_0_K_eV": {"In": 0.0}, "in_equilibrium_with": ["the phases into which the crystal would decompose, in its place", "elemental In"]}}, "structure": {"cell": {"a": 12.369, "b": 15.302, "c": 4.099}, "sites": [["In", "4g", 0.0251, 0.1865, 0], ["In", "4g", 0.1048, 0.4253, 0], ["In", "4g", 0.1434, 0.0327, 0], ["In", "4g", 0.1607, 0.7099, 0], ["Se", "4g", 0.3432, 0.4241, 0], ["Se", "4g", 0.3484, 0.0957, 0], ["Se", "4g", 0.3609, 0.7704, 0]], "relaxed_in": "r²SCAN+rVV10", "starting_structure": "a calculated one from the Materials Project"}, "ground_state": {"method": "r²SCAN+rVV10", "program": "our DFT code", "energy_above_hull_meV_per_atom": 9, "magnetic_order": "none"}, "notes_on_the_results": {"notes": ["Charges from +3 to −1 were calculated, in a supercell of 84 atoms whose images lie 12.3 Å apart. There, at one mean-value k-point, away from Γ, VASP relaxed 13 defect structures with PBEsol, and then, with r²SCAN+rVV10, the best at each charge that the defect held. A relaxation stops, often at its first step in the second functional, once it is predicted to gain under 4 meV more in the first or 8 meV in the second, and that gain is counted. One that runs out of steps may have up to 50 meV left. The size correction (after Kumagai and Oba) uses a static permittivity of 22 to 31 by axis, from our DFT code's perturbation theory with r²SCAN. That functional gives this crystal a direct gap of only 0.44 eV, so the permittivity is a rough one, from a coarse k-mesh that avoids the points of high symmetry. Of three sites it is on the one that is lowest at a charge of +1, by 1.10 and 1.23 eV in PBEsol. Its other charges were started only there, and on another site its levels may differ. Of the four sites that In has, only three were calculated.", "Aligned by the mean electrostatic potential, HSE06's valence-band top lies 0.11 eV below r²SCAN+rVV10's, and its conduction-band bottom 0.08 eV above r²SCAN+rVV10's, whose gap is 0.40 eV with the supercell's settings. Unless it is said below, a deep level stays put while those edges move, so its depth changes by that edge's shift.", "The level (0/−1) is shallow: no deeper state of its hole was found by a search that began in PBEsol, and a hydrogen-like model with a calculated band mass of 0.29 free-electron masses binds it by under 0.01 eV.", "At a charge of −1, its 5 nearest Se (at first 2.95 to 3.37 Å away) move by under 0.05 Å on average, and its nearest In (at first 3.46 Å away) moves about 0.1 Å inwards.", "These energies put the crystal 9 meV per atom above its competing phases of other formulas, which is within the functional's error, so it is taken as level with them, which narrows the chemical potentials' range or fixes them.", "The remaining notes are on the crystal's structure and ground state.", "In r²SCAN+rVV10, a gap as narrow as this crystal's is often half the real one, or less."]}, "run_times": {"this_property": ["Our DFT code, r²SCAN single point (28 atoms, 12 k-points): 23 s on 4 vCPUs (AMD EPYC).", "Our DFT code, r²SCAN single point (28 atoms, 60 k-points): 19 s on 16 vCPUs (AMD EPYC).", "Our DFT code, r²SCAN single point with band energies, 4 runs (28 atoms, 32 k-points): from 16 s (bands at 7 k-points) to 42 s (bands at 70 k-points) on 16 vCPUs (AMD EPYC), summing to 95 s.", "Our DFT code, r²SCAN single point with band energies (28 atoms, 24 k-points, bands at 4 k-points): 49 s on 4 vCPUs (Intel Xeon Platinum 8488C).", "Our DFT code, HSE06 single point with band energies (28 atoms, 12 k-points, bands at 3 k-points): 3.5 min on 32 vCPUs (Intel Xeon).", "Our DFT code, r²SCAN DFPT permittivity and Born charges with their ground state (28 atoms, 12 k-points): 12 min on 16 vCPUs (AMD EPYC).", "Our DFT code, r²SCAN DFPT Γ-point phonons with their ground state (28 atoms, 12 k-points): 4.1 min on one H100 GPU.", "pydefect, finite-size charge corrections, 12 runs: 2 to 3 s each on 4 vCPUs, summing to 25 s.", "Its runs, timed or not, include those on the perfect crystal, and any on an element, but not those behind its hull of competing phases."]}}